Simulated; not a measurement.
{"formula": "BaSr2MoN4", "space_group": "Pmn2_1", "property": "piezoelectric response", "method": {"name": "r²SCAN, from the Berry phases and stresses of strained cells, the Born charges and the vibrations at Γ, at 0 K", "program": "dft", "known_error": "In our tests of r²SCAN on three crystals like wurtzite, d₃₃ was 2 to 20% from the measured one, and a soft crystal's coefficients, or those whose electrons' and atoms' parts largely cancel, can be much further off."}, "notes": ["The coefficients are the independent ones of one domain, in Voigt's notation, with x along a and y in the plane of a and b. e is for a held strain, and d for a free crystal. Both change sign in the inverted crystal.", "The remaining notes are on the crystal's structure and ground state.", "The gap in r²SCAN is typically 20 to 30% too narrow, by our tests."], "values": {"largest_longitudinal_e_C_per_m2": 0.89, "largest_longitudinal_d_pC_per_N": 41.3, "largest_shear_d_pC_per_N": 57.9, "size_of_hydrostatic_d_pC_per_N": 8.2, "largest_longitudinal_g_mV_m_per_N": 234, "largest_thickness_coupling_k2_percent": 7.7, "largest_shear_thickness_coupling_k2_percent": 23.6, "largest_clamped_film_e31f_C_per_m2": 1.4, "largest_harvesting_figure_GPa": 14.9, "e_C_per_m2": {"e15": 0.26, "e24": 0.29, "e31": 0.59, "e32": 0.47, "e33": -0.89}, "d_pC_per_N": {"d15": 7.2, "d24": 10.2, "d31": 32.0, "d32": 1.1, "d33": -41.3}, "elastic_constants_GPa": {"C11": 108, "C12": 79.8, "C13": 71.2, "C22": 96.9, "C23": 53.0, "C33": 78.0, "C44": 28.6, "C55": 35.6, "C66": 13.3}}, "structure": {"cell": {"a": 8.164, "b": 6.76, "c": 5.87}, "sites": [["Ba", "2a", 0, 0.1466, 0], ["Sr", "4b", 0.2439, 0.3244, 0.4931], ["Mo", "2a", 0, 0.8122, 0.4666], ["N", "2a", 0, 0.0862, 0.5237], ["N", "2a", 0, 0.7944, 0.1519], ["N", "4b", 0.1937, 0.6887, 0.5668]], "relaxed_in": "r²SCAN", "starting_structure": "a calculated one from the Alexandria database"}, "ground_state": {"method": "r²SCAN", "program": "dft", "energy_above_hull_meV_per_atom": 80, "magnetic_order": "none"}, "notes_on_the_results": {"notes": ["The longitudinal e is largest in size along c, at −0.89 C/m². Of that, +0.67 comes from the electrons with the atoms held, and −1.56 from the atoms' shifts.", "A plate's most nearly longitudinal thickness vibration has a coupling k² of up to 7.7%, with the plate's normal along c. Along it, the static permittivity with the cell held is 13.6, and the stiffness against stretching is 78 GPa. A shear thickness vibration's k² is up to 23.6%, with the normal along (x, y, z) = (0.59, 0.00, 0.81). Its motion is along (x, y, z) = (0.72, 0.00, −0.69), with an e of 0.63 C/m² in size and a stiffness at zero field of 11.1 GPa. The static permittivity along that normal is 13.1.", "In a film that its substrate holds in the plane, the transverse coefficient e₃₁,f, which is the charge on its faces for a stretch in the plane, is up to 1.40 C/m² in size, with the film's normal along c. With that normal, e₃₁,f is +1.40 C/m² for a stretch along (x, y, z) = (1.00, 0.00, 0.00), against +1.07 for one across that. Of the +1.40, −1.01 comes from the electrons with the atoms held, and +2.41 from the atoms' shifts. The harvesting figure e₃₁,f²/ε is up to 14.9 GPa, with the normal along c, where the film's relative permittivity is 14.7.", "In size, the largest longitudinal d is 41.3 pC/N, along c. The largest voltage coefficient g of a plate with electrodes on its faces, which is d over the free crystal's permittivity, both along its normal, is 234 mV m/N, along c. The largest shear coefficient of any cut is 57.9 pC/N in size, with the field along (x, y, z) = (0.56, 0.00, 0.83), and the shear in a plane that contains the field. The hydrostatic coefficient, which is the polarisation that an equal pressure on all sides gives, is 8.2 pC/N in size. For a field along the polar axis, in whichever sense gives the larger result, the least of the three principal strain coefficients is −32.0 pC/N."]}, "run_times": {"this_property": ["r²SCAN DFPT Γ-point phonons, permittivity and Born charges with their ground state (16 atoms, 48 k-points, further k-points of its own for the field's response): 59 s on 16 vCPUs (Intel Xeon).", "r²SCAN single point with Berry-phase polarisation, 7 runs (16 atoms, 60 k-points): 22 to 50 s each on 4 vCPUs (Intel Xeon), summing to 3.8 min.", "Together these used 31 vCPU-minutes."]}}